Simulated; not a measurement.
{"property": "binding of a point defect to a dislocation", "host": "Si", "host_structure": "diamond-cubic", "dislocation": "perfect 60° dislocation", "burgers_vector": "1/2⟨110⟩, 3.85 Å long", "line": "⟨110⟩", "glide_plane": "{111}", "form": "glide set, with a 5/7 ring and its core atoms paired along the line (rings as seen along the line)", "defect": "interstitial Pd", "series": ["Interstitials at the perfect 60° dislocation (glide set) in Si, by defect", "Interstitial Pd at the dislocations of Si, by dislocation", "Interstitial Pd at the perfect 60° dislocation (glide set) in diamond-cubic elements, by host"], "definition": "The defect's energy in the perfect crystal less that at its best place found at the core, each over the same cell without it, so that a positive value means attraction. The defect is defined by the atoms added and removed, and may take any shape. The main value has the Fermi level at the middle of each method's own gap, and on each side the charge that HSE06 makes stable there, among those found. The cores' own bands keep their filling.", "cell": "A periodic cell of 576 atoms, 15.4 Å long along the line, has two straight dislocations of opposite sign. Each lies 18 Å from the nearest other, and the cell was strained to cancel its mean stress, except along the line. They were begun undissociated, and the cell is too small for widely split partials. One dislocation takes the defect.", "method": "Plane-wave PAW DFT in our DFT code, at 0 K, with no vibrations or spin–orbit coupling. Every run has a cutoff of 330 eV (the middle of its fade, and below the program's default for many elements) and Gaussian smearing of 0.01 eV. r²SCAN relaxed the structures, at its own lattice. The values in HSE06 and a dielectric-dependent r²SCAN hybrid (8.5% exact exchange, which is 1/ε∞ in r²SCAN) are single points on those. Each supercell's energy follows our DFT code's search for lower electronic states, magnetic ones included. The reference is a perfect supercell of 576 atoms with the same length along the line. Forces are under 0.02 eV/Å, at the k-point (¼, ¼, ¼). Charged cells have Kumagai and Oba's correction, with r²SCAN's static permittivity (a mean of 11.7), and the two cells are aligned by the potential at the atoms farthest from the cores. A charge counts only where our own test finds its carriers bound to the defect, and not spread through the cell or along a core. A carrier that only a hybrid's own relaxation would trap is missed.", "search": "At the core the learned potential PET-MAD made 96 relaxations, from unlike hollows and other places and from random leaps. At each charge of the main search another learned potential relaxed 76 starts. In 40 more in all, the interstitial had changed places with a near atom. DFT relaxed 7 structures: the lowest of those, and at other charges its own lowest. The perfect crystal was searched likewise, with 5 in DFT.", "known_errors": "This kind of calculation missed its small check against measurements. In Si, r²SCAN binds neutral O 44% and neutral B 90% more strongly than measured, and neutral Au 53% more weakly, though measurements average over sites. A weaker check of sites, mostly against images of nitride alloys, passed with 9 of 10: in eight cases in GaN, AlN and diamond (four from one experiment) r²SCAN puts the solute on the observed side of the core, as its size alone would, and in GaN it picks the dislocation that gathers more Al, but not the one that gathers more Mg. Binding energies in other hosts, and the charge levels, are unchecked. In 15 repeats, a cell with 1.8 times the atoms changed r²SCAN's binding by 0.025 eV (3%) on average, and by up to 0.08 eV (20%) for a charged dopant in GaAs. In 5, a longer line changed it by 0.016 eV (1%) on average. In 29 random cases, two searches from different seeds, one twice as wide and neither with exchanges of atoms, gave main values within 0.05 eV in 25. For a vacancy and an interstitial in SiC they differed by 0.6 and 0.7 eV (19 and 66%). In 6 cases the energy at some charge differed by over 0.1 eV, so the other charges and the levels are less sure. On 67 bindings in 14 semiconductors, r²SCAN in VASP differed by 0.024 eV (2%) on average, and at most by 0.18 eV (43%), for Cu in InP. That leaves out five in which VASP ended in another spin state, and those in which it gave no value. In 58 tests of r²SCAN, PBEsol and RPBE on small cells, these settings gave forces within 0.5% of those at 600 eV with the default cores.", "doubts": ["Some of these results are doubtful; see the notes after them."], "charge": {"at_the_core": 0, "in_the_perfect_crystal": 0}, "binding_energy_eV": {"r²SCAN": 0.98, "HSE06": 0.96, "dielectric-dependent r²SCAN hybrid": 0.99}, "agreement": "All find attraction. They span 0.03 eV, or 3% of their mean size.", "by_charge": {"+2": {"r²SCAN at the core": "not calculated", "r²SCAN in the perfect crystal": "leaves holes in a band"}, "0": {"r²SCAN at the core": "6 Si at 2.33–2.73 Å, 0.0 μB", "r²SCAN in the perfect crystal": "10 Si at 2.46–2.76 Å, 0.0 μB", "binding_eV": {"r²SCAN": 0.98, "HSE06": 0.96}}, "−2": {"r²SCAN at the core": "leaves electrons in a band", "r²SCAN in the perfect crystal": "leaves electrons in a band"}}, "charge_levels": {"about": "Transitions between the charges that count, in eV above the perfect crystal's valence edge, so with no shallow, hydrogen-like ones. HSE06 has only the charges that r²SCAN makes stable in or near its gap, at the core or in the crystal. The core's are given only within the window in which the clean core stays neutral, as judged by the clean array's bands and by opening a bond to trap two carriers.", "r²SCAN": {"crystal's_gap": 0.77, "in_the_perfect_crystal": "none found", "window": [0.21, 0.34], "at_the_core": "none found", "binding_eV_with_the_Fermi_level_at_the_window's_ends": [0.98, 0.98]}, "HSE06": {"crystal's_gap": 1.15, "in_the_perfect_crystal": "none found", "window": [0.23, 0.73], "at_the_core": "none found", "binding_eV_with_the_Fermi_level_at_the_window's_ends": [0.96, 0.96]}}, "by_place": {"about": "r²SCAN's binding at each unlike place that it relaxed, with the charge 0 there and in the perfect crystal.", "columns": ["x from the core's middle (Å)", "y", "the clean site's volume (% over the crystal's)", "nearest atoms", "binding (eV)"], "rows": [[0.4, -1.7, 3.6, "6 Si at 2.33–2.73 Å", 0.98], [0.1, -1.9, 5.9, "6 Si at 2.36–2.89 Å", 0.96], [0.4, -3.0, 10.4, "6 Si at 2.38–2.92 Å", 0.96], [0.1, -1.7, 7.6, "7 Si at 2.41–2.89 Å", 0.91], [-0.2, -1.4, 7.9, "6 Si at 2.47–3.00 Å", 0.77], [-3.2, -1.8, 3.3, "5 Si at 2.33–2.83 Å", 0.51]]}, "structures_in_r²SCAN": {"about": "Of the main states. Atoms are given in Å from the guest, with z along the line, and at the core y normal to {111}. The crystal's nearest neighbours are 2.36 Å apart. An interstitial's clean site is the six nearest atoms of the clean cell. A Löwdin charge depends on its basis, and suits only a comparison of the two places.", "clean_core": {"period_ang": 7.7, "in_7.70_ang_of_line": {"rings_of_3_4_5_or_7_atoms": {"5": 5, "7": 6}, "atoms_without_their_four_usual_neighbours": {}}, "shortest_and_longest_bonds_ang": {"Si–Si": [2.28, 2.54]}, "least_and_greatest_bond_angle_deg": [91, 138]}, "at_the_core": {"ang_from_the_core's_middle": 1.7, "side": "away from the extra half-plane (stretched)", "clean_site's_Voronoi_volume_percent_over_the_crystal's": 3.6, "electron's_potential_energy_at_the_clean_site_over_the_far_atoms'_eV": -0.09, "nearest_atoms": "6 Si at 2.33–2.73 Å", "host_atoms_that_moved_over_0.3_bonds": 0, "Lowdin_charge_e": 0.33, "moment_added_to_the_cell_muB": 0.0, "atoms": ["Pd 0.00 0.00 0.00", "Si 1.89 -1.27 0.51", "Si -1.16 -2.02 0.26", "Si -0.90 2.13 -1.19", "Si -0.91 2.08 1.32", "Si 2.41 1.04 0.63", "Si 1.42 1.91 -1.33", "Si -2.33 -1.37 -1.74", "Si 1.25 2.00 2.44", "Si -2.33 -1.35 2.19", "Si -2.78 0.97 -1.90", "Si -2.84 0.98 1.93", "Si 2.75 -2.20 -1.46", "Si 1.53 -1.35 -3.34", "Si 2.10 0.98 -3.35", "Si -0.93 -2.02 -3.55"]}, "in_the_perfect_crystal": {"nearest_atoms": "10 Si at 2.46–2.76 Å", "host_atoms_that_moved_over_0.3_bonds": 0, "Lowdin_charge_e": 0.43, "moment_added_to_the_cell_muB": 0.0, "relaxation_volume_from_the_cell's_pressure_ang3": 7.8, "atoms": ["Pd 0.00 0.00 0.00", "Si -2.31 -0.83 0.00", "Si 0.01 2.46 0.00", "Si 1.17 -0.82 2.00", "Si 1.17 -0.82 -2.00", "Si -2.23 1.58 0.00", "Si -1.11 -1.59 1.94", "Si 1.13 1.58 1.94", "Si -1.11 -1.59 -1.94", "Si 1.13 1.58 -1.94", "Si 2.25 -1.59 0.00"]}}, "notes_on_the_results": {"doubts": ["In r²SCAN the clean cell would itself take up charge at that Fermi level, so the neutral line isn't the true reference there."]}, "run_times": ["r²SCAN relaxation of the host alone in the dipole's cell, with a search for lower electronic states, in our DFT code (576 atoms): 521 s on 32 vCPUs (Intel Xeon).", "a search of a defect's sites and shapes, with the learned potential PET-MAD, 2 runs (576 atoms): 228 to 439 s each on 16 vCPUs (AMD EPYC).", "r²SCAN relaxation of the defect in the dipole's cell, with a search for lower electronic states, in our DFT code, 7 runs (577 atoms): 36 to 49 s each on one H100.", "relaxations with a learned potential, and not DFT, 8 runs (577 atoms): 5 to 38 s each on one shared H100.", "HSE06 single point of the defect in the dipole's cell, with a search for lower electronic states, in our DFT code (577 atoms): 55 s on one H100.", "HSE06 single point of the host alone in the dipole's cell, with a search for lower electronic states, in our DFT code (576 atoms): 46 s on one H200.", "r²SCAN relaxation of carriers that the clean core traps, in the dipole's cell, with a search for lower electronic states, in our DFT code, 2 runs (576 atoms): 480 to 506 s each on 32 vCPUs (AMD EPYC).", "dielectric-dependent r²SCAN hybrid single point of the defect in the dipole's cell, with a search for lower electronic states, in our DFT code (577 atoms): 68 s on one H100.", "dielectric-dependent r²SCAN hybrid single point of the host alone in the dipole's cell, with a search for lower electronic states, in our DFT code (576 atoms): 60 s on one H200.", "r²SCAN relaxation of the host alone in the perfect supercell, with a search for lower electronic states, in our DFT code (576 atoms): 321 s on 32 vCPUs (AMD EPYC).", "r²SCAN relaxation of the defect in the perfect supercell, with a search for lower electronic states, in our DFT code, 5 runs (577 atoms): 36 to 53 s each on one H100.", "HSE06 single point of the defect in the perfect supercell, with a search for lower electronic states, in our DFT code (577 atoms): 53 s on one H100.", "HSE06 single point of the host alone in the perfect supercell, with a search for lower electronic states, in our DFT code (576 atoms): 47 s on one H100.", "dielectric-dependent r²SCAN hybrid single point of the defect in the perfect supercell, with a search for lower electronic states, in our DFT code (577 atoms): 66 s on one H100.", "dielectric-dependent r²SCAN hybrid single point of the host alone in the perfect supercell, with a search for lower electronic states, in our DFT code (576 atoms): 56 s on one H200."]}